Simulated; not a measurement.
{"formula": "C7H7ClCuNO2", "space_group": "P2_1/c", "property": "Bader charges", "method": {"name": "r²SCAN+rVV10, with Bader's analysis of the density", "program": "our DFT code", "known_error": "In our tests on over 100 crystals, our DFT code's and VASP's mean charges of an element differed by 0.01 e in the median, and by about 0.3 e at most, in perchlorates, where our DFT code's match a calculation with all the electrons."}, "notes": ["Sites are numbered by element in the order of the structure's list, and are given only where an element's atoms differ by 0.05 e or more.", "A Bader charge is not an oxidation state: in a salt it's usually smaller, and in an alloy it also counts how the atoms share the space.", "Our own script averages the atoms' charges, and gives any maximum of the density on a bond between two like atoms of a non-metal or metalloid to those atoms.", "The remaining notes are on the crystal's structure and ground state.", "r²SCAN binds monovalent Cu in halides too weakly against divalent Cu and the metal, by 0.3 to 0.5 eV for each Cu atom in our tests against measurement. So it makes the real CuCl, CuBr and CuI unstable, and halides with less Cu too stable.", "r²SCAN+rVV10 puts Cu's and Ag's filled d levels too high, so such a compound's gap is typically 0.6 to 1.1 eV too narrow, and can close."], "structure": {"cell": {"a": 3.655, "b": 15.549, "c": 13.325, "beta": 97}, "sites": [["N", "4e", 0.2457, 0.1623, 0.1113], ["H", "4e", -0.0047, 0.2555, 0.8267], ["H", "4e", 0.0729, 0.5942, 0.1784], ["H", "4e", 0.136, 0.1186, 0.7426], ["H", "4e", 0.1776, 0.5492, 0.3015], ["H", "4e", 0.2685, 0.0401, 0.2618], ["H", "4e", 0.4242, 0.23, -0.0063], ["H", "4e", 0.4261, 0.5548, 0.0521], ["Cu", "4e", 0.2536, 0.0551, 0.0321], ["C", "4e", 0.0309, 0.0831, 0.2498], ["C", "4e", 0.0912, 0.2439, 0.2529], ["C", "4e", 0.1279, 0.1657, 0.2039], ["C", "4e", 0.1674, 0.18, 0.7063], ["C", "4e", 0.2884, 0.184, 0.6111], ["C", "4e", 0.3262, 0.236, 0.067], ["C", "4e", 0.3755, 0.1041, 0.5601], ["O", "4e", 0.3166, 0.0332, 0.5964], ["O", "4e", 0.4813, 0.6139, 0.025], ["Cl", "4e", 0.3083, 0.5826, 0.5888]], "relaxed_in": "r²SCAN+rVV10", "starting_structure": "a measured one from the Crystallography Open Database"}, "values": {"mean_charges_e": {"N": -1.31, "H": 0.16, "Cu": 0.64, "C": 0.38, "O": -1.24, "Cl": -0.65}, "charges_of_unlike_sites_e": {"H1": 0.08, "H2": 0.04, "H3": 0.13, "H4": 0.06, "H5": 0.07, "H6": 0.11, "H7": 0.66, "C1": -0.02, "C2": 0.0, "C3": 0.51, "C4": -0.02, "C5": 0.0, "C6": 0.55, "C7": 1.65}, "mean_basin_volumes_Å3": {"N": 12.2, "H": 5.4, "Cu": 12.9, "C": 9.0, "O": 16.9, "Cl": 27.7}}, "ground_state": {"method": "r²SCAN+rVV10", "program": "our DFT code", "energy_above_hull_meV_per_atom": 188, "magnetic_order": "none"}, "notes_on_the_results": {"notes": ["The remaining notes are on the crystal's structure and ground state.", "Its volume ends 6% smaller than in the measured structure from which it began. The calculation leaves out thermal and zero-point expansion."]}, "run_times": {"this_property": ["Our DFT code, r²SCAN+rVV10 single point with Bader charges (76 atoms, 60 k-points): 59 s on 16 vCPUs (AMD EPYC)."]}}